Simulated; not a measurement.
{"formula": "MnCr2S4", "space_group": "Fd-3m", "property": "relaxed structure and ground state", "method": {"name": "vdW-DF2", "program": "VASP 6.6.1", "in_general": "The crystal is relaxed with density functional theory in VASP, a plane-wave PAW code, using vdW-DF2, a nonlocal van der Waals functional, with spin. DFT starts from a learned potential's guess (PET-MAD or PET-OMat) where that lies near the starting structure, and from the starting structure too where the guess goes far. A few collinear magnetic orders are tried wherever a moment survives, and the relaxation keeps the starting symmetry unless such an order lowers it. All this is at 0 K, for perfectly ordered crystals, without zero-point energy, spin–orbit coupling or a Hubbard U. VASP gives the energies, forces and stresses, and our own optimiser moves the atoms and the cell, with the stress corrected for the finite cutoff.", "caveats": ["This functional's exchange is a GGA's, which makes a magnetic insulator's gap far too narrow, or closes it. In our test rev-vdW-DF2 gave NiCl₂ 1.0 eV, where HSE06 gave 4.2."]}, "notes": ["This functional's exchange is a GGA's, which makes a magnetic insulator's gap far too narrow, or closes it. In our test rev-vdW-DF2 gave NiCl₂ 1.0 eV, where HSE06 gave 4.2."], "caution": "Some of these results are doubtful; see the notes after them.", "structure": {"origin_choice": 2, "cell": {"a": 10.305}, "sites": [["Mn", "8a", 0.125, 0.125, 0.125], ["Cr", "16d", 0.5, 0.5, 0.5], ["S", "32e", 0.2608, 0.2608, 0.2608]], "relaxed_in": "vdW-DF2", "starting_structure": "a measured one from the Crystallography Open Database", "before_relaxation": {"space_group": "Fd-3m", "origin_choice": 2, "cell": {"a": 10.11}, "sites": [["Mn", "8a", 0.125, 0.125, 0.125], ["Cr", "16d", 0.5, 0.5, 0.5], ["S", "32e", 0.2613, 0.2613, 0.2613]]}}, "values": {"volume_Å3_per_atom": 19.54, "density_g_per_cm3": 3.49, "formation_energy_eV_per_atom": -0.881, "band_gap_eV": 0.64, "least_direct_gap_eV": 0.64, "magnetic_order": "ferrimagnetic", "net_spin_moment_μB_per_formula_unit": 1.0, "largest_atomic_spin_moment_μB": 3.96}, "measured": ["Measured at an unlisted temperature: a = 10.110 Å (Raccah et al., Journal of Applied Physics, 1966; COD 9012044). The relaxed volume is 5.9% larger. In the measured cell, the relaxed fractional coordinates put every atom within 0.01 Å of its measured place."], "notes_on_the_results": {"notes": ["Relaxed MnCr₂S₄: space group Fd-3m, 14 atoms in the primitive cell, 19.54 Å³ per atom, 3.49 g/cm³", "Neighbours: Mn has 4 S at 2.42 Å [MnS₄ tetrahedron]. Cr has 6 S at 2.47 Å [CrS₆ octahedron, angles 85 to 95°]. S has 1 Mn at 2.42 Å and 3 Cr at 2.47 Å. The shortest Cr–Cr distance is 3.64 Å.", "Formation energy: −0.881 eV per atom, from antiferromagnetic γ-Mn (space group I4/mmm, not its usual form), antiferromagnetic bcc Cr (space group Im-3m) and orthorhombic S₈ (space group Fddd).", "Magnetism: undecided, since the lowest states are too close to rank with confidence. One has a net moment of 6.0 μB per formula unit, and the results here are for another, which is ferrimagnetic, with a net moment of 1.00 μB per formula unit (μ₀M = 0.085 T). Spins are parallel out to 3.64 Å, and opposed in all of the Cr–Mn pairs at 4.27 Å and in none of the Mn–Mn pairs at 4.46 Å. The moments within atomic spheres, whose radii are about 0.4 of each atom's shortest bond and so grow with it, are Mn −3.96, Cr 2.61, S −0.08 μB.", "This is the lowest state found from eight collinear starts. On the structure relaxed from parallel spins, rougher runs with fewer k-points give the states these energies in meV per Mn or Cr atom, by the share of pairs that are opposed: this order (none of Cr–Cr at 3.66 Å and all of Cr–Mn at 4.30 Å), −23; none of Cr–Cr at 3.66 Å and half of Cr–Mn at 4.30 Å, −23; half of Cr–Cr at 3.66 Å and half of Cr–Mn at 4.30 Å, −15.4; parallel, 0. With each relaxed and with the full k-points, this state lies 28 meV per Mn or Cr atom below parallel spins. In the rougher runs, another order has nearly this one's energy, and a gap in vdW-DF2 that is about 0.3 eV wider. The list leaves out further states, from −12.6 up.", "By our own fit to the orders' energies, the couplings compete. So a non-collinear order, which this search leaves out, is likely to be lower.", "Band gap (vdW-DF2): 0.64 eV, direct, at Γ. Both edges belong to the minority spin."]}, "run_times": {"this_calculation": ["VASP, vdW-DF2 single point, 11 runs (14 atoms, spin-polarised): from 50 s (3×3×3 k-mesh, light settings) to 4.1 min (4×4×4 k-mesh) on 16 vCPUs, summing to 17 min.", "The learned potential PET-OMat, finite-difference Hessian to precondition DFT's relaxation, 2 runs (14 atoms): 8 s each on 4 vCPUs (Intel Xeon).", "VASP, vdW-DF2 relaxation, 2 runs (14 atoms, 4×4×4 k-mesh, spin-polarised, 4 steps): 8.4 to 48 min each on 16 vCPUs (AMD EPYC).", "VASP, vdW-DF2 single point with band energies (14 atoms, 4×4×4 k-mesh, bands at 38 k-points, spin-polarised): 5.3 min on 16 vCPUs (AMD EPYC).", "Together these used 21 vCPU-hours."]}}